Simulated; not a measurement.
{"formula": "C8H18Cd2Cl4N2O6", "space_group": "P2_1/c", "property": "one free layer's structure and bands, and the energy to peel it off the crystal", "method": {"name": "r²SCAN+rVV10, with HSE06 for the gap that is marked so", "program": "dft", "known_error": "In our tests its exfoliation energies lay within the wide scatter of measurements for three crystals and 35% under the one measurement for a fourth, the gaps of 11 monolayers were on average a fifth narrower than tunnelling spectra give on a substrate (which itself narrows them), and the ionisation energies of three dichalcogenides were within 0.15 eV of the usual values on a substrate, so that with the narrow gaps their affinities came out 0.4 to 0.6 eV too large, while wide-gap BN's ionisation energy was 1.5 eV too small. Those tests were all without HSE06."}, "notes": ["Energies are for each Å² that the layer has in the crystal.", "The layers touch through hydrogen atoms and may be held by hydrogen bonds, which hold none of the crystals in our tests.", "The layer's values leave out spin–orbit coupling.", "The shortest contact between the crystal's layers is H–O.", "The layer was relaxed with about 14 Å of vacuum between its images, keeping its symmetry, and wasn't tested for distortions or unstable vibrations. Its cell is converged to about 0.3% by its stress, with any steps made between relaxations in fixed cells.", "The space group and the ground state are the bulk crystal's, as are the sizes of the errors in the later notes, though their warnings about the method hold for the layer too.", "The remaining notes are on the crystal's structure and ground state.", "The gap in r²SCAN+rVV10 is typically 20 to 30% too narrow, by our tests."], "caution": "Some of these results are doubtful; see the notes after them.", "values": {"exfoliation_energy_meV_per_Å2": 31.8, "exfoliation_energy_meV_per_atom": 41, "layer_band_gap_eV": 4.71, "layer_gap_is_direct": true, "layer_valence_top_at": "Γ", "layer_conduction_bottom_at": "Γ", "layer_band_gap_hse06_eV": 5.4, "layer_ionisation_energy_eV": 6.86, "layer_electron_affinity_eV": 2.16, "layer_magnetic_order": "none", "layer_thickness_between_outermost_nuclei_Å": 9.6, "layer_strain_when_freed_percent": {"least": -2.9, "greatest": -0.3}, "layer_spacing_in_the_crystal_Å": 8.07, "shortest_contact_between_layers_Å": 1.79}, "structure": {"free_layer": {"layer_group_in_its_standard_setting": "p2_1/b11", "cell": {"a": 7.172, "b": 13.886, "gamma": 90.0}, "columns": ["element", "x", "y", "height_Å"], "atoms": [["N", 0.1199, 0.4823, -1.16], ["N", 0.6199, 0.0177, -1.16], ["N", 0.3801, 0.9823, 1.16], ["N", 0.8801, 0.5177, 1.16], ["H", 0.4431, 0.924, -3.981], ["H", 0.9431, 0.576, -3.981], ["H", 0.2681, 0.9479, -3.074], ["H", 0.7681, 0.5521, -3.074], ["H", 0.2202, 0.3862, -2.616], ["H", 0.7202, 0.1138, -2.616], ["H", 0.0662, 0.5313, -1.854], ["H", 0.5662, 0.9687, -1.854], ["H", 0.4129, 0.1184, -1.676], ["H", 0.9129, 0.3816, -1.676], ["H", 0.3487, 0.3869, -1.094], ["H", 0.8487, 0.1131, -1.094], ["H", 0.2459, 0.9809, -0.697], ["H", 0.7459, 0.5191, -0.697], ["H", 0.2906, 0.5875, -0.265], ["H", 0.7906, 0.9125, -0.265], ["H", 0.031, 0.3582, -0.144], ["H", 0.531, 0.1418, -0.144], ["H", 0.469, 0.8582, 0.144], ["H", 0.969, 0.6418, 0.144], ["H", 0.2094, 0.0875, 0.265], ["H", 0.7094, 0.4125, 0.265], ["H", 0.2541, 0.4809, 0.697], ["H", 0.7541, 0.0191, 0.697], ["H", 0.1513, 0.8869, 1.094], ["H", 0.6513, 0.6131, 1.094], ["H", 0.0871, 0.6184, 1.676], ["H", 0.5871, 0.8816, 1.676], ["H", 0.4338, 0.0313, 1.854], ["H", 0.9338, 0.4687, 1.854], ["H", 0.2798, 0.8862, 2.616], ["H", 0.7798, 0.6138, 2.616], ["H", 0.2319, 0.4479, 3.074], ["H", 0.7319, 0.0521, 3.074], ["H", 0.0569, 0.424, 3.981], ["H", 0.5569, 0.076, 3.981], ["Cd", 0.3916, 0.7403, -3.022], ["Cd", 0.8916, 0.7597, -3.022], ["Cd", 0.1084, 0.2403, 3.022], ["Cd", 0.6084, 0.2597, 3.022], ["C", 0.4087, 0.5067, -2.477], ["C", 0.9087, 0.9933, -2.477], ["C", 0.2787, 0.4319, -1.832], ["C", 0.7787, 0.0681, -1.832], ["C", 0.4687, 0.086, -0.768], ["C", 0.9687, 0.414, -0.768], ["C", 0.312, 0.0344, -0.055], ["C", 0.812, 0.4656, -0.055], ["C", 0.188, 0.5344, 0.055], ["C", 0.688, 0.9656, 0.055], ["C", 0.0313, 0.586, 0.768], ["C", 0.5313, 0.914, 0.768], ["C", 0.2213, 0.9319, 1.832], ["C", 0.7213, 0.5681, 1.832], ["C", 0.0913, 0.0067, 2.477], ["C", 0.5913, 0.4933, 2.477], ["O", 0.3968, 0.9215, -3.074], ["O", 0.8968, 0.5785, -3.074], ["O", 0.3258, 0.583, -2.796], ["O", 0.8258, 0.917, -2.796], ["O", 0.075, 0.0161, -2.627], ["O", 0.575, 0.4839, -2.627], ["O", 0.425, 0.5161, 2.627], ["O", 0.925, 0.9839, 2.627], ["O", 0.1742, 0.083, 2.796], ["O", 0.6742, 0.417, 2.796], ["O", 0.1032, 0.4215, 3.074], ["O", 0.6032, 0.0785, 3.074], ["Cl", 0.1364, 0.7477, -4.801], ["Cl", 0.6364, 0.7523, -4.801], ["Cl", 0.1474, 0.7793, -1.118], ["Cl", 0.6473, 0.7207, -1.118], ["Cl", 0.3526, 0.2793, 1.118], ["Cl", 0.8527, 0.2207, 1.118], ["Cl", 0.3636, 0.2477, 4.801], ["Cl", 0.8636, 0.2523, 4.801]], "relaxed_in": "r²SCAN+rVV10"}, "bulk_crystal": {"cell": {"a": 8.583, "b": 14.295, "c": 7.196, "beta": 109.87}, "sites": [["N", "4e", 0.1433, 0.0136, 0.179], ["H", "4e", 0.0138, 0.1359, 0.0557], ["H", "4e", 0.0345, 0.5946, 0.7923], ["H", "4e", 0.0862, 0.5093, 0.279], ["H", "4e", 0.141, 0.099, 0.4182], ["H", "4e", 0.2037, 0.1208, 0.0142], ["H", "4e", 0.2271, 0.5323, 0.65], ["H", "4e", 0.3241, 0.1055, 0.3584], ["H", "4e", 0.3704, 0.5631, 0.4172], ["H", "4e", 0.4769, 0.5682, 0.6445], ["Cd", "4e", 0.3592, 0.7464, 0.0287], ["C", "4e", 0.0058, 0.0399, 0.8194], ["C", "4e", 0.0926, 0.0849, 0.0174], ["C", "4e", 0.2302, 0.0579, 0.3752], ["C", "4e", 0.3163, 0.5167, 0.0275], ["O", "4e", 0.3464, 0.003, 0.706], ["O", "4e", 0.3519, 0.5905, 0.9564], ["O", "4e", 0.3701, 0.5864, 0.5465], ["Cl", "4e", 0.1311, 0.7188, 0.1873], ["Cl", "4e", 0.4133, 0.2445, 0.1342]], "relaxed_in": "r²SCAN+rVV10", "starting_structure": "a measured one from the Crystallography Open Database"}}, "ground_state": {"method": "r²SCAN+rVV10", "program": "dft", "energy_above_hull_meV_per_atom": 119, "magnetic_order": "none"}, "notes_on_the_results": {"notes": ["Where the edges lie is less sure than the gap, since other valleys may come close.", "In HSE06, by the DFT code, at the same positions and without spin–orbit coupling, the layer's gap is 5.40 eV, direct or nearly so. The crystal's gap in HSE06 is 5.75 eV."]}, "run_times": {"this_property": ["r²SCAN+rVV10 single point, 11 runs (80 atoms): from 18 s (32 k-points) to 30 s (8 k-points, cell with vacuum) on 16 vCPUs (AMD EPYC), summing to 4.2 min.", "r²SCAN+rVV10 relaxation in a fixed cell, 8 runs (80 atoms): from 55 s (32 k-points, 10 steps) to 87 s (8 k-points, cell with vacuum, 12 steps) on 16 vCPUs (AMD EPYC), summing to 8.8 min.", "r²SCAN+rVV10 single point with band energies, 2 runs (80 atoms, 8 k-points, cell with vacuum): 47 s (bands at 14 k-points) and 99 s (bands at 48 k-points) on 16 vCPUs (AMD EPYC).", "HSE06 single point with band energies (80 atoms, 4 k-points, bands at 1 k-point, cell with vacuum): 94 s on 32 vCPUs (AMD EPYC).", "HSE06 single point (80 atoms, 8 k-points): 27 s on 32 vCPUs (AMD EPYC).", "Together these used 5.2 vCPU-hours."]}}